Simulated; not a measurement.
{"formula": "Sb2SeSI2", "space_group": "Pm", "property": "relaxed structure and formation energy", "method": {"name": "r²SCAN+rVV10", "program": "our DFT code", "known_error": "On crystals of molecules or chains in our tests, it missed measured formation enthalpies by 0.07 eV per atom and volumes by 3% on average. Its competing phases and elements may have used any of our builds. Put on one zero, their energies agreed within 0.13 meV per atom in nine of ten, but about one magnetic run in fifty ended in another state."}, "notes": ["The values with spin–orbit coupling rest on a further run, with no atom moved. All the others leave it out. In our tests on six compounds, our DFT code and VASP differed by 0.01 eV per atom on average in the coupling's effect on the formation energy.", "The hull is built from a list of measured and predicted phases of these elements, in the same method. Most of those were relaxed by a learned potential and then loosely by DFT, which in a few left the potential's cell as it was.", "A label such as Sb1 counts that element's sites, in the structure's order.", "Our list of phases has no other structure of this formula, so none was compared.", "The gap in r²SCAN+rVV10 is typically 20 to 30% too narrow, by our tests.", "With spin–orbit coupling a gap in r²SCAN+rVV10 is usually too narrow, so it needn't be nearer the real one than the gap without."], "caution": "Some of these results are doubtful; see the notes after them.", "structure": {"cell": {"a": 8.259, "b": 4.126, "c": 5.736, "beta": 91.91}, "sites": [["Sb", "1a", 0, 0, 0], ["Sb", "1b", 0.3947, 0.5, 0.1085], ["Se", "1a", 0.2256, 0, 0.3261], ["S", "1b", 0.1666, 0.5, 0.818], ["I", "1a", 0.5528, 0, 0.7721], ["I", "1b", 0.8363, 0.5, 0.326]], "relaxed_in": "r²SCAN+rVV10", "before_relaxation": {"source": "a calculated one from the Open Quantum Materials Database", "space_group": "Pm", "cell": {"a": 7.356, "b": 4.167, "c": 7.504, "beta": 92.28}, "sites": [["Sb", "1a", 0, 0, 0], ["Sb", "1b", 0.4365, 0.5, 0.0008], ["Se", "1a", 0.301, 0, 0.2137], ["S", "1b", 0.1384, 0.5, 0.8171], ["I", "1a", 0.6029, 0, 0.7318], ["I", "1b", 0.8316, 0.5, 0.2648]]}}, "values": {"formation_energy_eV_per_atom": -0.338, "energy_above_hull_meV_per_atom": 34, "cohesive_energy_eV_per_atom": 2.72, "band_gap_eV": 1.4, "gap_is_direct": true, "least_direct_gap_eV": 1.4, "density_g_per_cm3": 5.17, "volume_Å3_per_atom": 32.55, "magnetic_order": "none", "formation_energy_with_spin_orbit_eV_per_atom": -0.325, "band_gap_with_spin_orbit_eV": 1.24, "least_direct_gap_with_spin_orbit_eV": 1.27, "dimensions_of_bonding": 1, "is_polar": true, "nearest_neighbours_Å": {"Sb–S": 2.47, "Sb–Se": 2.6, "Sb–I": 3.12}, "neighbours": {"Sb1": "1 Se at 2.60 Å, 2 S at 2.71 Å and 2 I at 3.12 Å", "Sb2": "1 S at 2.47 Å, 2 Se at 2.81 Å and 2 I at 3.14 Å", "Se": "3 Sb (1 at 2.60 and 2 at 2.81 Å)", "S": "3 Sb (1 at 2.47 and 2 at 2.71 Å)", "I1": "2 Sb at 3.14 Å (82° apart)", "I2": "2 Sb at 3.12 Å (83° apart)"}, "shortest_distances_of_other_pairs_Å": {"Sb–Sb": 3.89}, "lowest_mixture_of_other_formulas": [{"formula": "SbSI", "space_group": "Pnma", "share_of_atoms": 0.5, "formation_energy_eV_per_atom": -0.379, "structure_is_from": "the Materials Project"}, {"formula": "SbSeI", "space_group": "Pnma", "share_of_atoms": 0.5, "formation_energy_eV_per_atom": -0.366, "structure_is_from": "the Materials Project"}], "energy_above_that_mixture_meV_per_atom": 34}, "notes_on_the_results": {"notes": ["DFT reaches this structure both by itself and after a learned potential has taken the relaxation's first steps. No distortion of lower symmetry was looked for, except any that an order of spins or orbitals brings, so the crystal may be unstable against one.", "The crystal's relaxation moved far from the starting structure.", "Through its 1 Se, 2 S and 2 I, Sb1 shares edges with 4 Sb. Through its 2 Se, 1 S and 2 I, Sb2 shares edges with 4 Sb.", "The strongest bonds, judged by their lengths, form chains, and the shortest contact between those is Se–S at 3.54 Å.", "The formation energy is relative to rhombohedral Sb, trigonal Se, orthorhombic S₈ and solid I₂.", "No moments survive from a start with parallel spins.", "The band gap is direct, at the zone-boundary point k = (0.5, 0, 0). Here k is in the reciprocal axes of the conventional cell."]}, "run_times": {"relaxation_and_ground_state": ["The learned potential PET-MAD, first guess at the structure, which DFT may not use (6 atoms): 16 s on 4 vCPUs (AMD EPYC).", "Our DFT code, r²SCAN+rVV10 single point, 3 runs (6 atoms): from 6 s (32 k-points) to 27 s (48 k-points, spin-polarised) on 4 vCPUs, summing to 56 s.", "Our DFT code, r²SCAN+rVV10 relaxation, 4 runs (6 atoms): from 15 s (32 k-points, 2 steps) to 39 s (32 k-points, 17 steps) on 4 vCPUs, summing to 98 s.", "Our DFT code, r²SCAN+rVV10 relaxation (6 atoms, 200 k-points, 7 steps): 16 s on 16 vCPUs (Intel Xeon).", "Our DFT code, r²SCAN+rVV10 single point with band energies, 2 runs (6 atoms, 48 k-points): 18 s (bands at 25 k-points) and 22 s (bands at 102 k-points) on 4 vCPUs.", "Our DFT code, r²SCAN+rVV10+SOC single point with band energies, 2 runs (6 atoms, 32 k-points): 10 s (bands at 13 k-points) and 12 s (with a search for the band edges over many further k-points) on 16 vCPUs (AMD EPYC).", "Together these used 24 vCPU-minutes."]}}